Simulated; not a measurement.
{"formula": "ZnNi4O5", "space_group": "Immm", "property": "dielectric response", "method": {"name": "r²SCAN+U (U = 2.4 eV on Ni) finite displacements for the vibrations and the Born charges, by forces and Berry phases, and HSE06 perturbation theory for the electronic permittivity, at 0 K, in its magnetic order and averaged over that order's domains", "program": "dft", "known_error": "In our tests of this method on magnetic insulators in which HSE06 gave a value, most of them with a U, the electronic permittivity was typically 5% from the measured one (12 crystals, whose mean errors reached 10%), and the static one typically 7% (15, many measured at room temperature, whose mean errors reached 21%)."}, "notes": ["The indices and the reflectance, at normal incidence, hold well below the gap and above the vibrations, and the polarisability is by Clausius and Mossotti's relation. A single permittivity is a mean over directions, and the single index and the reflectance follow from the mean electronic permittivity. The principal indices are listed lowest first, and the birefringence is their spread.", "Tensors have x along a and y in the plane of a and b, and a Born tensor is that of the atom at its site's listed position, with a row for each direction of the field. An element's sites are numbered in the structure's order.", "The listed frequencies are harmonic, at Γ and transverse, with each degenerate set given once. Stability away from Γ wasn't calculated.", "The remaining notes are on the crystal's structure and ground state.", "In our tests on oxides of divalent Mn or Ni, the gap in r²SCAN with a U was mostly too narrow, by up to 1.8 eV.", "r²SCAN+U can choose the wrong magnetic order, or give one to a crystal that really has none."], "caution": "Some of these results are doubtful; see the notes after them.", "values": {"static_permittivity": 13.3, "electronic_permittivity": 4.94, "ionic_permittivity": 8.41, "refractive_index": 2.22, "principal_refractive_indices": [2.218, 2.221, 2.23], "birefringence": 0.012, "reflectance_below_the_gap": 0.144, "electronic_polarisability_Å3_per_formula_unit": 12.6, "static_permittivity_tensor": [[13.6, 0, 0], [0, 13.0, 0], [0, 0, 13.5]], "electronic_permittivity_tensor": [[4.92, 0, 0], [0, 4.97, 0], [0, 0, 4.93]], "born_charges_e": [{"site": "Zn", "mean": 2.47, "tensor": [[2.4, 0, 0], [0, 2.43, 0], [0, 0, 2.57]]}, {"site": "Ni1", "mean": 2.16, "tensor": [[2.17, 0, 0], [0, 2.18, 0], [0, 0, 2.12]]}, {"site": "Ni2", "mean": 2.16, "tensor": [[2.15, 0, 0], [0, 2.14, 0], [0, 0, 2.19]]}, {"site": "O1", "mean": -2.26, "tensor": [[-2.31, 0, 0], [0, -2.06, 0], [0, 0, -2.4]]}, {"site": "O2", "mean": -2.26, "tensor": [[-2.2, 0, 0], [0, -2.32, 0], [0, 0, -2.27]]}, {"site": "O3", "mean": -2.16, "tensor": [[-2.17, 0, 0], [0, -2.19, 0], [0, 0, -2.13]]}], "infrared_active_frequencies_cm-1": [139, 148, 185, 204, 235, 254, 328, 360, 370, 378, 392, 396, 449, 468, 531], "permittivity_that_each_adds": [0.41, 0.1, 0.01, 0.21, 0.13, 0.03, 0.53, 2.62, 2.3, 1.76, 0.17, 0.13, 0.0, 0.0, 0.0], "other_optical_frequencies_cm-1": [162, 168, 192, 227, 253, 257, 329, 390, 402, 455, 457, 538], "highest_polar_longitudinal_frequency_cm-1": 588}, "structure": {"cell": {"a": 2.974, "b": 4.195, "c": 14.848}, "sites": [["Zn", "2a", 0, 0, 0], ["Ni", "4i", 0, 0, 0.2008], ["Ni", "4i", 0, 0, 0.3994], ["O", "2d", 0.5, 0, 0.5], ["O", "4j", 0.5, 0, 0.102], ["O", "4j", 0.5, 0, 0.3003]], "relaxed_in": "r²SCAN+U (U = 2.4 eV on Ni)", "starting_structure": "a calculated one from the Materials Project"}, "ground_state": {"method": "r²SCAN+U", "program": "dft", "energy_above_hull_meV_per_atom": 24, "magnetic_order": "antiferromagnetic"}, "notes_on_the_results": {"notes": ["Those differ slightly, which adds to the error of any difference between the runs, and can by itself fail a check.", "Perturbation theory here doesn't take r²SCAN with spin, so the electronic permittivity is HSE06's, on the same structure. The field's k-mesh was a little too coarse. So HSE06's response is corrected by half of the change that PBEsol+U shows from that mesh to a converged one, since HSE06's electronic permittivity changed by about that share in our tests. Uncorrected, the mean electronic permittivity is 4.91.", "Of the 8.41 that the ions add to the mean permittivity, 2.62 comes from the vibration at 360 cm⁻¹ (kinetic energy 78% O and 22% Ni), 2.30 from that at 370 cm⁻¹ (77% O and 21% Ni) and 1.76 from that at 378 cm⁻¹ (81% O and 18% Ni). The lowest vibration that adds 0.1 or more is at 139 cm⁻¹ (80% Zn and 17% Ni), and adds 0.41. The polar vibrations' mean frequency, weighted by what each adds and taken over inverse squares, is 305 cm⁻¹.", "The lowest optical vibration's kinetic energy is 80% Zn and 17% Ni, and the highest one's 91% O.", "The structure's symmetry forbids piezoelectricity.", "For comparison, the crystal was relaxed again and calculated wholly in PBEsol, with a U of 6.2 eV on Ni. Its volume there is 0.2% smaller. Its gap on the k-mesh is then 2.29 eV. That gives a mean electronic permittivity of 5.72 and a static one of 14.5, with the lowest vibration at 135 cm⁻¹. That relaxation, and any run in PBEsol with phonons or Berry phases, count in this record's times, but not in its values."]}, "run_times": {"this_property": ["r²SCAN+U finite-difference Γ-point phonons with their ground state (20 atoms, 96 k-points, spin-polarised): 9.7 min on 16 vCPUs (AMD EPYC).", "r²SCAN+U single point with Berry-phase polarisation, 21 runs (20 atoms, 400 k-points, spin-polarised): 32 s to 1.9 min each on 16 vCPUs, summing to 26 min.", "HSE06 single point (20 atoms, 24 k-points, spin-polarised): 61 s on 16 vCPUs (Intel Xeon).", "HSE06 DFPT permittivity and Born charges with their ground state (20 atoms, 24 k-points, spin-polarised): 36 min on 16 vCPUs (AMD EPYC).", "PBEsol+U single point (20 atoms, 60 k-points, spin-polarised): 19 s on 4 vCPUs (AMD EPYC).", "PBEsol+U single point (20 atoms, 225 k-points, spin-polarised): 15 s on 16 vCPUs (AMD EPYC).", "PBEsol+U single point (20 atoms, 225 k-points, spin-polarised): 13 s on 16 vCPUs (AMD EPYC).", "PBEsol+U single point with band energies, 2 runs (20 atoms, 225 k-points, spin-polarised): 13 s (bands at 10 k-points) and 21 s (bands at 114 k-points) on 16 vCPUs (AMD EPYC).", "PBEsol+U DFPT permittivity and Born charges with their ground state (20 atoms, 24 k-points, spin-polarised): 1.8 min on 16 vCPUs (AMD EPYC).", "PBEsol+U DFPT permittivity and Born charges with their ground state (20 atoms, 96 k-points, further k-points of its own for the field's response, spin-polarised): 58 s on 16 vCPUs (AMD EPYC).", "PBEsol+U relaxation (20 atoms, 60 k-points, spin-polarised, 5 steps): 10 s on 16 vCPUs (AMD EPYC).", "PBEsol+U single point with band energies, 2 runs (20 atoms, 225 k-points, spin-polarised): 14 s (bands at 10 k-points) and 41 s (bands at 114 k-points) on 16 vCPUs.", "PBEsol+U DFPT Γ-point phonons, permittivity and Born charges with their ground state (20 atoms, 96 k-points, further k-points of its own for the field's response, spin-polarised): 2.2 min on 16 vCPUs (AMD EPYC).", "Together these used 21 vCPU-hours."]}}